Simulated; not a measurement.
{"material": "amorphous Ge₈As₅Se₇₁S₁₆", "family": "infrared chalcogenide glasses", "design": {"base": "Se", "second": "As", "second_percent": 5, "third": "S", "third_percent": 16, "fourth": "Ge", "fourth_percent": 8}, "nominal_atomic_percent": {"As": 5.0, "Ge": 8.0, "S": 16.0, "Se": 71.0}, "method": "One cell of this glass, which learned potentials quenched from the melt and DFT then relaxed. One cell's values scatter about the glass's. The melts were cooled under a load, which was chosen to bring six trial glasses near their measured densities. So fast a quench leaves more disorder than a real glass has, and the composition may really crystallise or unmix. VASP then calculated the cells in r²SCAN+rVV10 at one k-point, without spin. A cell counts as relaxed if no force is over 0.15 eV/Å. A learned potential proposes how the ions follow a strain or a field, and directions in which it slides are pinned. That can leave one cell's modulus a fifth too high. The moduli are Voigt's averages, an upper bound. Neighbours are counted within 0.4 Å of the sum of their covalent radii but not across four-membered rings, and their means are over the atoms. The mean bond length averages each kind of bond's median. The formation energy is from the elements' crystals and molecules, whose runs had their own cutoff and k-meshes, with no correction. The electrons' responses are plain r²SCAN's. The spectrum is of independent electrons on a finer mesh, with the empty bands raised by HSE06's shift. Tauc's line is fitted where α is 100,000 to 400,000 per cm. The index is at 1550 nm, from that spectrum alone. The index leaves out the defects' absorption, below the Tauc gap or under 0.25 eV in r²SCAN. A nearly gapless cell's index can be a fifth from the others'.", "check_against_measurements": {"summary": "Against measurements on chalcogenide films and glasses, this method's mean error, and its root-mean-square error in a change, were: density 3% low and 4% (32 cases, and 1 with no value); Young's modulus 14% low and 20% (32 cases); index 7% high and 11% (18 cases); dielectric constant κ 4% high and 24% (8 cases, and 2 with no value); Tauc gap 22% low and 29% (27 cases). Over amorphous materials of all sorts, they were 1% high and 2% for 50 bond lengths, and 1% high and 13% for 53 coordination numbers. Between like materials the Tauc gap did no better than predicting no change. There were too few cases to judge dielectric constant κ. No formation energy or thermal conductivity was compared.", "properties": {"density": {"bar": "met", "least_change_taken_as_resolved": "10%"}, "Young's modulus": {"bar": "missed, with an error in a change of 20%, against a bar of 13% and 44% for predicting no change", "least_change_taken_as_resolved": "22%"}, "refractive index": {"bar": "missed, with an error in a change of 11%, against a bar of 3.5% and 22% for predicting no change", "least_change_taken_as_resolved": "13%"}, "mean bond length": {"bar": "missed, with an error in a change of 2.7% among films, against a bar of 2% and 22% for predicting no change", "least_change_taken_as_resolved": "4%"}, "mean coordination number": {"bar": "missed, with an error in a change of 13% (15% among films), against a bar of 10% and 69% for predicting no change", "least_change_taken_as_resolved": "17%"}}, "failed": {"Tauc gap, between like materials": "an error in a change of 29%, against a bar of 9% and 24% for predicting no change"}}, "atoms_in_the_cell": {"As": 6, "Ge": 8, "S": 16, "Se": 72}, "density_g_per_cm3": 3.898, "youngs_modulus_gpa": 11.888, "mean_coordination": 2.216, "mean_bond_length_angstrom": 2.336, "formation_energy_ev_per_atom": 0.013, "static_dielectric_constant": 8.148, "refractive_index": 2.509, "tauc_gap_ev": 1.64, "bulk_modulus_gpa": 9.992, "shear_modulus_gpa": 4.566, "electronic_dielectric_constant": 6.298, "hse06_gap_between_levels_at_gamma_ev": 1.838, "failures": [], "structure_from_the_learned_potential": {"cubic_cell_side_angstrom": 14.454, "positions_angstrom": {"As": [[3.185, 7.091, 13.507], [12.842, 12.21, 1.073], [12.683, 7.284, 4.914], [12.811, 3.413, 11.457], [4.009, 11.003, 2.043], [3.508, 9.221, 4.66]], "Ge": [[9.405, 5.916, 4.314], [9.994, 13.086, 1.885], [0.673, 12.906, 11.651], [9.316, 9.241, 11.712], [7.108, 14.151, 1.656], [4.426, 3.942, 14.264], [11.215, 10.738, 9.447], [7.755, 11.597, 9.654]], "S": [[8.364, 13.419, 10.818], [10.755, 11.346, 0.718], [4.043, 8.023, 10.306], [7.568, 4.467, 11.28], [2.005, 6.123, 4.69], [5.771, 13.108, 0.138], [11.089, 4.979, 2.885], [10.89, 2.219, 11.161], [9.361, 10.947, 8.239], [13.57, 10.164, 12.974], [4.819, 7.438, 5.213], [4.462, 4.805, 1.899], [9.956, 7.738, 10.135], [9.351, 8.329, 13.726], [0.404, 5.542, 9.968], [1.556, 14.333, 10.157]], "Se": [[7.948, 8.008, 6.787], [13.047, 14.0, 12.064], [4.77, 5.553, 12.578], [10.805, 6.478, 6.178], [7.615, 4.622, 4.738], [4.846, 13.676, 11.47], [12.615, 12.491, 8.652], [2.117, 3.409, 13.937], [6.392, 5.851, 2.156], [8.08, 3.744, 9.234], [2.181, 7.55, 11.354], [5.977, 11.835, 8.07], [1.375, 5.637, 14.23], [1.315, 12.376, 4.661], [2.957, 10.025, 7.672], [5.917, 10.945, 0.522], [7.096, 9.844, 11.125], [10.713, 11.153, 11.714], [12.309, 3.259, 4.068], [14.302, 1.67, 5.244], [13.129, 1.146, 8.63], [7.632, 9.064, 3.39], [0.948, 14.393, 1.814], [3.37, 8.669, 2.289], [13.87, 8.18, 1.357], [11.91, 5.083, 12.933], [2.637, 13.887, 3.487], [9.123, 0.374, 0.549], [2.282, 12.498, 13.351], [14.092, 9.711, 3.214], [1.855, 3.893, 10.076], [8.469, 9.851, 5.425], [0.902, 4.773, 3.342], [6.221, 2.708, 8.27], [9.87, 13.636, 6.53], [7.522, 7.071, 13.379], [2.257, 0.17, 14.375], [14.018, 2.878, 7.358], [3.489, 13.407, 9.544], [0.129, 10.61, 11.078], [6.78, 13.478, 6.576], [8.1, 12.692, 3.25], [12.801, 14.38, 14.364], [1.658, 2.707, 4.171], [9.719, 4.114, 1.321], [11.98, 12.518, 6.396], [14.116, 8.002, 6.693], [5.075, 11.019, 4.216], [5.72, 2.092, 13.46], [3.902, 10.177, 9.876], [2.755, 3.499, 7.881], [4.82, 4.545, 7.653], [10.785, 2.746, 5.718], [12.813, 4.767, 9.457], [1.084, 6.115, 6.694], [0.767, 9.309, 14.332], [11.398, 3.294, 14.443], [5.634, 1.395, 2.519], [10.896, 1.863, 8.976], [7.834, 3.036, 12.936], [6.126, 7.752, 0.678], [12.06, 13.546, 2.968], [0.921, 11.14, 7.812], [6.678, 0.327, 10.457], [1.293, 13.271, 6.887], [9.746, 0.794, 4.863], [6.024, 1.782, 4.802], [5.644, 8.079, 7.149], [11.916, 8.45, 9.405], [9.355, 7.641, 2.658], [12.051, 9.543, 4.299], [4.788, 0.328, 6.165]]}}, "structure_relaxed_by_dft": {"cubic_cell_side_angstrom": 14.549, "positions_angstrom": {"As": [[3.102, 7.179, 13.546], [12.842, 12.438, 1.031], [12.811, 7.334, 4.866], [12.572, 3.643, 11.684], [4.221, 10.874, 1.895], [3.559, 9.215, 4.678]], "Ge": [[9.591, 6.017, 4.359], [9.963, 13.389, 1.839], [0.611, 13.159, 11.703], [9.385, 9.388, 11.743], [6.979, 14.212, 1.686], [4.504, 4.025, 14.436], [11.19, 10.869, 9.366], [7.748, 11.686, 9.738]], "S": [[8.263, 13.458, 11.039], [10.743, 11.66, 0.636], [4.119, 8.071, 10.385], [7.488, 4.601, 11.297], [2.261, 5.788, 4.822], [5.745, 13.034, 0.189], [11.34, 5.035, 2.957], [10.815, 2.252, 11.23], [9.32, 11.177, 8.208], [13.59, 10.39, 12.932], [4.919, 7.49, 5.261], [4.662, 4.892, 1.969], [10.023, 7.874, 10.162], [9.46, 8.499, 13.788], [0.31, 5.53, 10.143], [1.542, 14.502, 10.138]], "Se": [[8.044, 8.072, 6.77], [13.093, 14.27, 12.118], [4.746, 5.636, 12.72], [10.943, 6.674, 6.232], [7.914, 4.533, 4.569], [4.754, 13.889, 11.529], [12.743, 12.428, 8.487], [2.183, 3.481, 14.118], [6.57, 5.982, 2.111], [8.02, 3.812, 9.297], [2.202, 7.522, 11.289], [5.945, 11.909, 8.167], [1.485, 5.678, 0.042], [1.028, 12.371, 4.574], [3.076, 10.024, 7.723], [6.254, 10.887, 0.523], [7.137, 9.826, 11.104], [10.738, 11.34, 11.649], [12.58, 3.471, 4.199], [14.383, 1.535, 5.494], [13.144, 1.038, 8.791], [7.807, 9.143, 3.369], [1.161, 0.125, 1.883], [3.438, 8.584, 2.321], [14.03, 8.238, 1.121], [11.354, 5.155, 13.127], [2.668, 13.543, 3.41], [8.899, 0.526, 0.538], [2.139, 12.643, 13.454], [14.518, 9.469, 3.111], [1.681, 3.81, 10.272], [8.554, 9.946, 5.434], [1.327, 4.28, 3.497], [6.194, 2.747, 8.301], [10.004, 13.927, 6.555], [7.665, 7.219, 13.45], [2.444, 0.176, 14.521], [14.131, 2.752, 7.565], [3.428, 13.466, 9.596], [0.075, 10.871, 11.053], [6.824, 13.517, 6.653], [8.142, 12.904, 3.292], [12.911, 0.038, 14.433], [1.869, 2.31, 4.656], [9.908, 3.788, 1.755], [11.959, 12.563, 6.283], [14.4, 7.945, 6.548], [5.069, 11.061, 4.177], [5.811, 2.203, 13.572], [3.933, 10.221, 9.959], [2.639, 3.372, 8.109], [4.662, 4.499, 7.798], [11.045, 2.878, 5.823], [12.752, 4.906, 9.657], [1.118, 5.96, 6.708], [0.722, 9.445, 14.16], [11.434, 3.279, 0.098], [5.343, 1.184, 2.572], [10.902, 1.759, 9.081], [7.847, 3.277, 13.01], [6.201, 7.863, 0.627], [12.057, 13.83, 2.904], [0.996, 11.112, 7.83], [6.668, 0.35, 10.58], [1.251, 13.209, 6.824], [9.872, 1.021, 4.91], [5.94, 1.759, 4.792], [5.752, 8.135, 7.203], [11.941, 8.608, 9.361], [9.574, 7.742, 2.681], [12.48, 9.675, 4.225], [4.879, 0.363, 6.309]]}}, "run_times": ["melt and quench on a learned NEP in LAMMPS, and an anneal on PET-MAD-S 1.6, 6 runs (98 to 102 atoms): 824 to 1,818 s each on 4 vCPUs (AMD EPYC).", "r²SCAN+rVV10 relaxation in VASP, 6 runs (98 to 102 atoms): 648 to 2,774 s each on 16 vCPUs (AMD EPYC, Intel Xeon).", "r²SCAN response to a field in VASP, 4 runs (98 to 102 atoms): 1,253 to 2,149 s each on 16 vCPUs (AMD EPYC, Intel Xeon).", "r²SCAN+rVV10 force constants in VASP, 4 runs (98 to 102 atoms): 404 to 1,145 s each on 16 vCPUs (AMD EPYC, Intel Xeon).", "r²SCAN+rVV10 elastic constants in VASP, 6 runs (98 to 102 atoms): 944 to 1,758 s each on 16 vCPUs (AMD EPYC, Intel Xeon).", "HSE06 levels in VASP, 4 runs (98 to 102 atoms): 226 to 284 s each on 16 vCPUs (AMD EPYC).", "r²SCAN optical spectrum in VASP, 4 runs (98 to 102 atoms): 528 to 1,400 s each on 16 vCPUs (AMD EPYC)."]}